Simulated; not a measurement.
{"formula": "CuSc5S8", "space_group": "F-43m", "property": "Seebeck coefficient against doping and temperature", "of": {"carriers": "holes"}, "method": {"name": "Boltzmann equation at a constant relaxation time, on r²SCAN's bands with spin–orbit coupling", "program": "The DFT code and BoltzTraP2 26.3.1", "known_error": "In our only tests with gaps over 1 eV in r²SCAN, on three oxides and TiCoSb, whose gaps reach 2.2 eV, it fell short of all 14 measured coefficients, typically by a third."}, "notes": ["BoltzTraP2 interpolated the bands from 50 k-points that symmetry leaves distinct, and misses further points near the edges by about 1 meV.", "Each mass is that of one parabolic band with as many holes and the same conductivity or Seebeck coefficient. Those are of the holes alone, and count the undoped crystal's own among them.", "While one sign of carrier conducts, the coefficient depends on how the relaxation time changes with energy, and not on its length. The second set of values has scattering in proportion to the density of states, which in doped crystals missed measurements by more, nearly always falling short, and sometimes had the wrong sign.", "Doping only moves the Fermi level in the static crystal's bands, which is crude at 10²¹ per cm³. Phonon drag and polarons are left out, and whether the crystal can be so doped or so heated isn't calculated.", "The remaining notes are on the crystal's structure and ground state.", "r²SCAN puts Cu's and Ag's filled d levels too high, so such a compound's gap is typically 0.6 to 1.1 eV too narrow, and can close."], "caution": "Some of these results are doubtful; see the notes after them.", "structure": {"cell": {"a": 10.577}, "sites": [["Cu", "4a", 0, 0, 0], ["Sc", "4c", 0.25, 0.25, 0.25], ["Sc", "16e", 0.6304, 0.6304, 0.6304], ["S", "16e", 0.3832, 0.3832, 0.3832], ["S", "16e", 0.8715, 0.8715, 0.8715]], "relaxed_in": "r²SCAN", "starting_structure": "a calculated one from the Alexandria database"}, "values": {"net_doping_per_cm3": [1e+18, 1e+19, 1e+20, 1e+21], "seebeck_coefficient_microvolt_per_K": {"300 K": [705, 508, 314, 136], "600 K": [782, 584, 386, 190], "900 K": [272, 603, 414, 215]}, "seebeck_coefficient_with_scattering_by_density_of_states_microvolt_per_K": {"300 K": [603, 406, 223, 83], "600 K": [723, 525, 329, 149], "900 K": [-361, 543, 388, 199]}, "conductivity_over_relaxation_time_1e18_per_ohm_m_s": {"300 K": [0.009, 0.09, 0.9, 8.6], "600 K": [0.0073, 0.073, 0.73, 6.8], "900 K": [0.0091, 0.059, 0.58, 5.4]}, "undoped_seebeck_coefficient_microvolt_per_K": {"600 K": -743, "900 K": -558}, "undoped_seebeck_coefficient_with_scattering_by_density_of_states_microvolt_per_K": {"600 K": -1008, "900 K": -695}, "undoped_conductivity_over_relaxation_time_1e18_per_ohm_m_s": {"600 K": 0.00013, "900 K": 0.012}, "undoped_carriers_of_each_sign_per_cm3": {"600 K": 3000000000000000.0, "900 K": 3e+17}, "fermi_level_below_the_valence_band_top_eV": {"300 K": [-0.13, -0.07, -0.01, 0.07], "600 K": [-0.34, -0.22, -0.1, 0.03], "900 K": [-0.56, -0.39, -0.21, -0.02]}, "conductivity_mass_in_electron_masses": {"300 K": [3.1, 3.1, 3.1, 3.3], "600 K": [3.8, 3.8, 3.9, 4.1], "900 K": [4.8, 4.8, 4.9, 5.2]}, "seebeck_mass_in_electron_masses": {"300 K": [5.2, 5.2, 5.3, 5.3], "600 K": [4.7, 4.7, 4.7, 4.4], "900 K": [3.9, 3.9, 3.9, 3.6]}, "highest_power_factor_over_relaxation_time_1e10_W_per_m_K2_s": {"300 K": 16, "600 K": 25, "900 K": 25}, "doping_at_that_power_factor_per_cm3": {"300 K": 8e+20, "600 K": 1e+21, "900 K": 1e+21}, "seebeck_coefficient_at_that_power_factor_microvolt_per_K": {"300 K": 150, "600 K": 190, "900 K": 215}, "gap_of_these_bands_eV": 1.2}, "ground_state": {"method": "r²SCAN", "program": "dft", "energy_above_hull_meV_per_atom": 40, "magnetic_order": "none"}, "notes_on_the_results": {"notes": ["The undoped crystal's own electrons and holes change the coefficient by 10 μV/K or more up to 10¹⁸ per cm³ at 900 K, and the second set's often at heavier doping and lower temperature too. Those values hang on the gap, and on giving electrons and holes the same relaxation time. r²SCAN usually makes a gap too narrow. HSE06 gives these bands a gap of 2.09 eV.", "The bands have a gap of 1.20 eV, against a gap of 1.23 eV without spin–orbit coupling.", "Within 0.3 eV of their top, the valence bands have maxima at Γ (one valley) and at Γ (one valley, shared by 2 bands, 0.04 eV lower).", "The undoped values hang on the gap, and the coefficient above all on the assumption that electrons and holes have the same relaxation time. At 600 K they hold only for a perfect crystal, since a real one's defects can outnumber so few carriers. At 600 K the coefficient can be tens of μV/K off, since the sums count no state over 18 kT from the Fermi level. At 300 K the gap is too wide for the sums to give them.", "The highest power factor is sought among the dopings of 10¹⁷ to 10²¹ per cm³ that give the coefficient the carriers' own sign, and leave the Fermi level within 0.5 eV of the gap. At 600 and 900 K it is still rising at one of those limits."]}, "run_times": {"this_property": ["r²SCAN+SOC single point with band energies, 3 runs (14 atoms, 3×3×3 k-mesh): from 14 s (bands at 18 k-points) to 38 s (bands at 50 k-points) on 16 vCPUs (Intel Xeon), summing to 67 s.", "BoltzTraP2, band interpolation and Boltzmann transport (14 atoms, 24 bands, 50 irreducible k-points): 6 s on 4 vCPUs (Intel Xeon).", "BoltzTraP2, band interpolation and search for valleys (14 atoms, 24 bands, 50 irreducible k-points): 2 s on 4 vCPUs (Intel Xeon).", "Together these used 18 vCPU-minutes."]}}